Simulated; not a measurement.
{"formula": "NaPuCl6", "space_group": "Fm-3m", "property": "magnetic ground state among collinear orders", "method": {"name": "r²SCAN+U (U = 1 eV on Pu)", "program": "dft", "known_error": "Our tests don't give its error for the magnetic order of a compound of Np or Pu, and it can choose the wrong order, or give one to a crystal that really has none."}, "notes": ["The moments are spins alone, and a site's is that within a sphere whose radius is about 0.4 of its atom's shortest bond.", "The values with spin–orbit coupling rest on a further run, with no atom moved and the spins started along c. All the others leave it out. A small change in an actinide's spin doesn't show that the coupling matters little.", "The moments on plutonium are the spins alone, without the orbital moment, which opposes the spin and is usually as large or larger. The real moments on plutonium, and their order, may be quite different, or they may vanish."], "caution": "Some of these results are doubtful; see the notes after them.", "values": {"magnetic_order": "antiferromagnetic", "kind_of_order_is_decided_in_this_method": true, "net_moment_μB_per_formula_unit": 0.0, "site_moments_μB": {"Pu": [3.26, -3.26], "Cl": [0.07, -0.07]}, "with_spin_orbit": {"sizes_of_spin_moments_μB": {"Pu": 3.03}}, "without_it_on_the_same_k_points": {"sizes_of_spin_moments_μB": {"Pu": 3.26}}, "list_of_orders": [{"order": "the ground state's order (spins opposed in 2/3 of the Pu–Pu pairs at 7.53 Å)", "energy_meV_per_magnetic_atom": -1.2}, {"order": "spins opposed in half of the Pu–Pu pairs at 7.53 Å", "energy_meV_per_magnetic_atom": -0.9}, {"order": "parallel spins", "energy_meV_per_magnetic_atom": 0}]}, "structure": {"cell": {"a": 10.648}, "sites": [["Na", "4a", 0, 0, 0], ["Pu", "4b", 0.5, 0.5, 0.5], ["Cl", "24e", 0.2638, 0, 0]], "relaxed_in": "r²SCAN+U (U = 1 eV on Pu)", "starting_structure": "a calculated one from the Alexandria database"}, "ground_state": {"method": "r²SCAN+U", "program": "dft", "energy_above_hull_meV_per_atom": 111}, "notes_on_the_results": {"notes": ["By their coarse meshes of k-points, the list's energies can be several meV off.", "Spins are opposed in 2/3 of the Pu–Pu pairs at 7.53 Å and in none at 10.65 Å. The spins form alternating (100) layers, 5.3 Å apart. With its spins parallel, the net moment is 3.00 μB per formula unit, which counts the spin outside the spheres too. The spins lie 7.5 Å or more apart and hardly couple, so they would be paramagnetic at all but the lowest temperatures.", "This is the lowest state found from three collinear starts. The list's distances and energies, per Pu, are from rougher runs with fewer k-points, on the structure relaxed from parallel spins. With the full k-points, and relaxed only where that promised a gain, this state lies 1.2 meV per Pu below parallel spins. Relaxing this order promised next to no gain, so its structure is the one to which the parallel start relaxed.", "The electrons with a U may settle in several states, and this is the lowest that a search found in this cell. A run that starts from free atoms' orbitals, with high parallel spins, ends instead in a metal. That lies 80 meV per atom above the lowest state that a search of the orbitals finds, with both on a starting guess that a learned potential had relaxed and DFT hadn't."]}}